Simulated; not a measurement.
{"film": "amorphous Ta₂O₅", "guest": "Cu", "charge": "+1", "method": "Plane-wave PAW DFT in our DFT code, at Γ, in fixed periodic cells with one added atom of the guest. Many starts were proposed by a learned potential, and r²SCAN found every structure here, with a cutoff of 330 eV, coarse grids and a held total spin. Energies are single points at those structures, with a free spin and the program's search for lower electronic states, in r²SCAN, r²SCAN+rVV10 and PBEsol at 570 eV, and in HSE06 and DD-PBE0 at 510 eV. (The cutoffs are smooth, and the program's warnings quote their upper ends, 10% higher.) Another method may prefer another site, spin or path than r²SCAN's. DD-PBE0 is PBE0 with 1/ε∞ of exact exchange, here 0.23. A full shell with a wide gap was tested for a magnetic state only in r²SCAN. There is no spin–orbit coupling, and no thermal or zero-point term. A cell's highest filled and lowest empty Kohn–Sham levels are given where they lie at the guest, shifted for its images, which can put them outside the gap.", "cells": "The film is modelled by 6 periodic cells, with no surface, which were chosen from 8 for a low energy and a wide gap. First the learned potential PET-MAD-S 1.6 quenched them from the melt at a median rate of about 70 K/ps, with springs to keep hot anions from pairing. r²SCAN, in an earlier build of our DFT code, then aged each by keeping whichever of over 100 local disturbances lowered it, and r²SCAN+rVV10 relaxed it to zero stress. This record uses 3 of them.", "check_against_measurements": "This film and charge haven't been checked. In the method's main check, which it missed, singly charged ions' barriers in SiO₂ and As₂Se₃ were about a quarter too low. Six looser comparisons were from 56% too low to 31% too high, and four disputed or doubtful measurements were missed by factors of 2 to 9.", "known_errors": "Cells' barriers scatter by a median 21% of their mean. A missed chain leaves a barrier too high, and a missed site too low. Searched twice as hard from another seed, 11 barriers under 2.8 eV moved by a mean of 7% (37% at worst). Higher ones are usually too high: 11 moved by a mean of 12% (39% at worst), mostly downwards. The RPA, at r²SCAN's structures, differed from 113 full shells' barriers by a mean of 4%, and VASP's r²SCAN from 14 barriers by 1%. In cells four times as large, 9 barriers at charge +1 moved by a mean of 1.4%, and 3 other saddles weren't found again. Real films have rarer and deeper traps, and other defects, than a few small cells do.", "film_alone": {"atoms_in_a_cell": {"O": 75, "Ta": 30}, "density_g_per_cm3": 7.82, "r²SCAN_permittivity_at_Γ_as_a_median_of_three_cells": {"static": 22.33, "optical": 4.35}, "gap_at_Γ_eV": {"r²SCAN": 3.74, "r²SCAN+rVV10": 3.73, "PBEsol": 3.27, "HSE06": 4.81, "DD-PBE0": 5.39}}, "definitions": "A cell's barrier is the highest top on the lowest chain of hops found that takes the guest from its lowest site to a site at least 10 Å away, and counts from the lowest site. The search, in r²SCAN, pulled the guest from the low sites in many directions, ran elastic bands between some of them, converged the saddles that mattered, and relaxed to both sides of each. The other methods were run only at the first site and r²SCAN's one or two highest tops, so they can miss their own highest. It's that atom's own barrier, with no field and no other defect. The charge is the whole cell's, and the barrier has no correction for its images. The film's strain energy is that of its atoms as they stand, with the guest taken away, over the untouched film. Its lasting change compares the last site with the first, each emptied and relaxed. Two of the film's atoms count as bonded up to 0.33 Å over their covalent radii's sum, unless both are Si, Ge, B or P and they share two or more N, O or C neighbours. A bond is listed as broken or made only if their distance also changes by over 0.5 Å, and a metal's contacts with metals, Si or Ge aren't listed.", "this_charge's_mean_energy_over_the_stablest_at_mid-gap_eV": {"r²SCAN": 0.02, "HSE06": 0.32}, "mean_barrier_eV": {"r²SCAN": 0.93, "r²SCAN+rVV10": 0.93, "PBEsol": 0.85, "HSE06": 0.87, "DD-PBE0": 0.88}, "methods_spread_percent_of_r²SCAN's": 9, "methods_agree_on_the_cells'_order": false, "rates": {"about": "log₁₀ of the rate a second of such a move, from each method's mean barrier, with an assumed prefactor of 10¹³ a second, no field, and the film and the charge unchanged. An error of 0.2 eV is 1.5 powers of ten at 400 °C.", "100 °C": {"r²SCAN": 0.4, "r²SCAN+rVV10": 0.4, "PBEsol": 1.5, "HSE06": 1.2, "DD-PBE0": 1.1, "r²SCAN's_slowest_and_fastest_cells": [-0.1, 1.2]}, "400 °C": {"r²SCAN": 6.0, "r²SCAN+rVV10": 6.0, "PBEsol": 6.6, "HSE06": 6.5, "DD-PBE0": 6.4, "r²SCAN's_slowest_and_fastest_cells": [5.7, 6.5]}}, "by_cell": {"cell 1": {"search": "191 pulls and 5 bands met 56 sites and 21 converged saddles, in 4,985 force calls, of which the last 3,663 gained little or nothing.", "barrier_eV": {"r²SCAN": 0.87, "r²SCAN+rVV10": 0.87, "PBEsol": 0.73, "HSE06": 0.86, "DD-PBE0": 0.86, "RPA on r²SCAN's orbitals, at Γ only, with a screening cutoff of 400 eV": 0.79}, "r²SCAN": {"lowest_site": {"film's_bonds_changed": "none", "neighbours_Å": "O 1.92, O 2.02, O 2.07, O 2.17", "guest's_Bader_charge_e": 0.84, "cell's_moment_μB": 0, "highest_filled_level": {"over_the_film's_valence_edge_eV": 2.04, "share_on_the_guest": 0.82}, "film's_strain_energy_eV": 0.53, "atoms_within_3.6_Å_of_the_guest_xyz": "O -0.47 -1.83 -0.31; O 1.82 0.77 0.47; O -1.47 1.16 0.89; O -0.52 1.42 -1.55; O 0.41 0.11 2.86; Ta -1.37 0.56 2.67; O 1.96 0.51 -2.43; Ta -1.67 2.65 -0.45; Ta -1.32 -2.07 -2.01; O -0.60 -0.76 -3.04; Ta 3.03 0.80 -1.00; O 0.19 3.31 0.05; O -2.43 -0.99 2.12; Ta 2.34 0.49 2.41; Ta 0.16 1.13 -3.27; O 2.61 -1.45 1.88"}, "highest_top": {"distance_from_the_lowest_site_Å": 3.5, "film's_bonds_changed_since_then": "none", "neighbours_Å": "O 1.91, O 2.04, O 2.04, O 2.26", "guest's_Bader_charge_e": 0.8, "cell's_moment_μB": 0, "highest_filled_level": {"over_the_film's_valence_edge_eV": 1.47, "share_on_the_guest": 0.68}, "film's_strain_energy_eV": 0.64, "atoms_within_3.6_Å_of_the_guest_xyz": "O -0.55 -0.86 -1.62; O -0.40 1.99 -0.15; O 1.35 0.55 1.43; O -0.38 -1.60 1.55; Ta -0.67 -2.50 -0.59; Ta 0.72 2.37 1.25; O 1.16 -2.61 -0.37; O 1.58 0.94 -2.32; O -2.91 0.69 -0.76; Ta -0.15 0.50 -3.06; Ta 1.39 -1.05 2.64; O -2.51 -2.25 0.10; O -1.40 1.76 -2.68; O -2.89 -0.44 1.93; Ta -2.24 2.59 -1.05"}, "hops": [{"top_eV": 0.87, "neighbours_at_the_top_Å": "O 1.91, O 2.04, O 2.04, O 2.26", "next_site_eV": 0.27, "neighbours_there_Å": "O 1.92, O 1.93, O 2.12", "guest_moves_Å": 5.1, "film's_largest_move_Å": 0.2, "lesser_sites_passed": 1}, {"top_eV": 0.83, "neighbours_at_the_top_Å": "O 1.90, O 2.05, O 2.24, O 2.44, Ta 2.47, O 2.49", "next_site_eV": 0.4, "neighbours_there_Å": "O 1.88, O 2.01, O 2.03, O 2.53", "guest_moves_Å": 3.1, "film's_largest_move_Å": 0.3, "lesser_sites_passed": 1}, {"top_eV": 0.76, "neighbours_at_the_top_Å": "O 1.94, O 2.01, O 2.22, O 2.38, O 2.55", "next_site_eV": 0.33, "neighbours_there_Å": "O 1.85, O 1.86, O 2.16", "guest_moves_Å": 2.0, "film's_largest_move_Å": 0.3}, {"top_eV": 0.59, "neighbours_at_the_top_Å": "O 1.88, O 1.96, O 2.34", "next_site_eV": 0.02, "neighbours_there_Å": "O 1.92, O 1.95, O 2.12, O 2.22", "guest_moves_Å": 3.3, "film's_largest_move_Å": 0.2, "lesser_sites_passed": 2}, {"top_eV": 0.16, "neighbours_at_the_top_Å": "O 1.86, O 1.91, O 2.15, O 2.44", "next_site_eV": 0.0, "neighbours_there_Å": "O 1.92, O 2.02, O 2.07, O 2.17", "guest_moves_Å": 2.5, "film's_largest_move_Å": 0.2}], "film's_bonds_changed_at_the_end": "none", "lasting_change_in_the_film_eV": 0.0}}, "cell 2": {"search": "227 pulls and 9 bands met 44 sites and 13 converged saddles, in 4,796 force calls, of which the last 3,699 gained little or nothing.", "barrier_eV": {"r²SCAN": 0.93, "r²SCAN+rVV10": 0.93, "PBEsol": 0.83, "HSE06": 0.94, "DD-PBE0": 0.94}, "r²SCAN": {"lowest_site": {"film's_bonds_changed": "none", "neighbours_Å": "O 1.86, O 1.87", "guest's_Bader_charge_e": 0.77, "cell's_moment_μB": 0, "highest_filled_level": {"over_the_film's_valence_edge_eV": 1.16, "share_on_the_guest": 0.8}, "film's_strain_energy_eV": 0.62, "atoms_within_3.6_Å_of_the_guest_xyz": "O 0.50 1.20 1.33; O -0.99 -0.92 -1.30; O -2.58 0.03 1.06; Ta -2.68 -0.01 -0.89; O 1.72 -1.73 -1.70; O -2.07 1.62 -1.48; O 0.54 -2.67 1.39; O 1.06 2.79 -0.92; O -0.71 -0.29 3.15; O 3.04 -0.89 0.85; Ta 0.36 3.17 0.89; Ta 0.00 -2.27 -2.54"}, "highest_top": {"distance_from_the_lowest_site_Å": 7.1, "film's_bonds_changed_since_then": "none", "neighbours_Å": "O 1.99, O 2.03, O 2.25, O 2.35, O 2.54", "guest's_Bader_charge_e": 0.81, "cell's_moment_μB": 0, "highest_filled_level": {"over_the_film's_valence_edge_eV": 1.6, "share_on_the_guest": 0.78}, "film's_strain_energy_eV": 0.47, "atoms_within_3.6_Å_of_the_guest_xyz": "O -1.39 0.59 1.29; O 1.67 0.16 1.15; O 1.44 0.79 -1.53; O -1.68 -1.57 -0.46; O -1.41 0.42 -2.07; O 1.55 -1.77 -1.37; Ta 2.67 -0.36 -0.51; Ta -2.67 -0.78 1.03; Ta -1.38 -1.68 -2.36; Ta 0.26 1.09 -3.03; O 0.35 3.10 0.86; Ta -1.28 2.46 1.71; O 0.30 1.65 2.86; O 0.70 -3.06 1.29; O -3.45 0.63 -0.29; O -1.86 -2.23 2.02; O -1.93 2.99 -0.11"}, "hops": [{"top_eV": 0.28, "neighbours_at_the_top_Å": "O 1.90, O 1.94, O 2.51", "next_site_eV": 0.17, "neighbours_there_Å": "O 1.81, O 1.83", "guest_moves_Å": 1.8, "film's_largest_move_Å": 0.2, "lesser_sites_passed": 1}, {"top_eV": 0.46, "neighbours_at_the_top_Å": "O 1.91, O 1.92, O 2.13, O 2.19", "next_site_eV": 0.04, "neighbours_there_Å": "O 1.88, O 1.91", "guest_moves_Å": 3.4, "film's_largest_move_Å": 0.3, "lesser_sites_passed": 1}, {"top_eV": 0.92, "neighbours_at_the_top_Å": "O 1.95, O 2.08, O 2.23, O 2.32", "next_site_eV": 0.53, "neighbours_there_Å": "O 1.92, O 1.92, O 2.44", "guest_moves_Å": 4.7, "film's_largest_move_Å": 0.2, "lesser_sites_passed": 2}, {"top_eV": 0.67, "top_is": "the highest point of a pull or a band, as no saddle converged", "neighbours_at_the_top_Å": "O 1.92, O 1.95, O 2.08, O 2.53, Ta 2.53", "next_site_eV": 0.47, "neighbours_there_Å": "O 2.04, O 2.06, O 2.09, O 2.11", "guest_moves_Å": 0.6, "film's_largest_move_Å": 0.2}, {"top_eV": 0.93, "neighbours_at_the_top_Å": "O 1.99, O 2.03, O 2.25, O 2.35, O 2.54", "next_site_eV": 0.15, "neighbours_there_Å": "O 1.86, O 1.88, O 2.21", "guest_moves_Å": 4.9, "film's_largest_move_Å": 0.2, "lesser_sites_passed": 2}], "film's_bonds_changed_at_the_end": "none", "lasting_change_in_the_film_eV": 0.0}}, "cell 3": {"search": "230 pulls and 17 bands met 42 sites and 14 converged saddles, in 5,605 force calls, of which the last 3,692 gained little or nothing.", "barrier_eV": {"r²SCAN": 0.97, "r²SCAN+rVV10": 0.99, "PBEsol": 0.97, "HSE06": 0.82, "DD-PBE0": 0.83}, "r²SCAN": {"lowest_site": {"film's_bonds_changed": "none", "neighbours_Å": "O 1.85, O 1.90, O 2.09", "guest's_Bader_charge_e": 0.81, "cell's_moment_μB": 0, "highest_filled_level": {"over_the_film's_valence_edge_eV": 1.98, "share_on_the_guest": 0.74}, "film's_strain_energy_eV": 0.53, "atoms_within_3.6_Å_of_the_guest_xyz": "O 0.11 1.01 1.55; O -0.32 -1.58 -1.00; O -0.72 1.05 -1.65; O 2.59 -0.52 0.06; O -1.96 -1.42 1.32; Ta -1.11 -0.20 2.53; O 1.89 1.85 -0.91; O 0.48 -1.51 2.57; O 1.61 -0.40 -2.59; Ta 0.88 1.59 -2.63; Ta -2.25 -2.27 -0.34; Ta 0.74 -2.16 -2.46; O -2.80 -0.96 -1.80; Ta 3.21 1.41 0.27; O -2.61 0.97 2.19; Ta -2.56 1.09 -2.24"}, "highest_top": {"distance_from_the_lowest_site_Å": 9.2, "film's_bonds_changed_since_then": "none", "neighbours_Å": "O 1.90, O 1.96, O 2.25", "guest's_Bader_charge_e": 0.79, "cell's_moment_μB": 0, "highest_filled_level": {"over_the_film's_valence_edge_eV": 1.3, "share_on_the_guest": 0.81}, "film's_strain_energy_eV": 0.55, "atoms_within_3.6_Å_of_the_guest_xyz": "O -1.34 -1.34 0.18; O 0.27 1.40 -1.35; O -0.07 1.92 1.17; O 0.99 -2.02 -1.51; O -2.53 1.04 -0.26; Ta -1.24 2.41 -0.53; Ta -0.43 -2.89 -0.49; O -2.15 0.21 2.22; Ta 1.50 0.99 -2.78; O 1.99 0.48 2.60; Ta -3.20 -0.58 0.68; O 0.93 -3.16 0.89; Ta 1.00 2.04 2.67"}, "hops": [{"top_eV": 0.88, "neighbours_at_the_top_Å": "O 1.85, O 1.95, O 2.08, O 2.44", "next_site_eV": 0.44, "neighbours_there_Å": "O 1.94, O 1.98, O 2.07", "guest_moves_Å": 3.9, "film's_largest_move_Å": 0.3}, {"top_eV": 0.55, "neighbours_at_the_top_Å": "O 2.08, O 2.08, O 2.38, O 2.50, O 2.52", "next_site_eV": 0.13, "neighbours_there_Å": "O 1.83, O 1.85, O 2.42", "guest_moves_Å": 2.8, "film's_largest_move_Å": 0.2, "lesser_sites_passed": 1}, {"top_eV": 0.83, "neighbours_at_the_top_Å": "O 2.07, O 2.07, O 2.10, O 2.21", "next_site_eV": 0.67, "neighbours_there_Å": "O 1.85, O 1.91, O 2.31", "guest_moves_Å": 3.2, "film's_largest_move_Å": 0.3, "lesser_sites_passed": 1}, {"top_eV": 0.83, "neighbours_at_the_top_Å": "O 1.91, O 2.10, O 2.23, O 2.46", "next_site_eV": 0.71, "neighbours_there_Å": "O 1.92, O 1.93, O 2.37, O 2.54", "guest_moves_Å": 1.2, "film's_largest_move_Å": 0.4}, {"top_eV": 0.97, "neighbours_at_the_top_Å": "O 1.90, O 1.96, O 2.25", "next_site_eV": 0.69, "neighbours_there_Å": "O 1.91, O 1.91", "guest_moves_Å": 3.5, "film's_largest_move_Å": 0.6, "lesser_sites_passed": 2}], "film's_bonds_changed_at_the_end": "none", "lasting_change_in_the_film_eV": 0.0}}}, "run_times": ["further relaxations at one charge, in r²SCAN at the searches' cutoff, in our DFT code, 3 runs (106 atoms): 70 to 75 s each on one H200.", "a stretch of the search for hops, in r²SCAN at the searches' cutoff, in our DFT code, 3 runs (106 atoms): 563 to 727 s each on one H200.", "single points in r²SCAN, with the search for lower states, in our DFT code, 9 runs (105 to 106 atoms): 191 to 1,035 s each on 8 vCPUs (AMD EPYC, Intel Xeon).", "single points in r²SCAN, then r²SCAN+rVV10, then PBEsol, with the search for lower states, in our DFT code, 9 runs (106 atoms): 132 to 183 s each on 8 vCPUs (AMD EPYC).", "single points in HSE06, then DD-PBE0, with the search for lower states, in our DFT code, 9 runs (106 atoms): 16 to 18 s each on one H200.", "relaxations of the film with the guest taken out, in r²SCAN at the searches' cutoff, in our DFT code, 3 runs (105 atoms): 85 to 95 s each on 4 vCPUs (AMD EPYC).", "single point with r²SCAN, then the RPA, in our DFT code, 3 runs (106 atoms): 44 to 50 s each on one H200."]}